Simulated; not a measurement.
{"formula": "Na3SbS4", "space_group": "P-42_1c", "property": "relaxed structure and ground state", "method": {"name": "r²SCAN-L", "program": "VASP 6.6.1", "in_general": "The crystal is relaxed with density functional theory in VASP, a plane-wave PAW code, using r²SCAN-L, a meta-GGA functional that takes the density's Laplacian in place of the orbitals' kinetic energy, with spin. DFT starts from a learned potential's guess (PET-MAD or PET-OMat) where that lies near the starting structure, and from the starting structure too where the guess goes far. A few collinear magnetic orders are tried wherever a moment survives, and the relaxation keeps the starting symmetry unless such an order lowers it. All this is at 0 K, for perfectly ordered crystals, without zero-point energy, spin–orbit coupling, a Hubbard U or long-range dispersion forces. VASP gives the energies, forces and stresses, and our own optimiser moves the atoms and the cell, with the stress corrected for the finite cutoff. With moments it converges badly in VASP at these settings. In our tests on 16 small magnets a tenth of its runs failed, and only four crystals had a result after four or more hours on 16 CPUs. Four elements that it doesn't take here converged in it to energies that seem too low by over 0.1 eV per atom, and a compound could do the same.", "caveats": ["In our tests this functional took one or more elements, which it isn't run on, to energies that seem too low by over 0.1 eV per atom. A compound could do the same."]}, "values": {"volume_Å3_per_atom": 22.87, "density_g_per_cm3": 2.9, "formation_energy_eV_per_atom": -0.908, "band_gap_eV": 2.18, "least_direct_gap_eV": 2.18, "magnetic_order": "none"}, "structure": {"cell": {"a": 7.084, "c": 7.291}, "sites": [["Na", "2a", 0, 0, 0], ["Na", "4d", 0, 0.5, 0.0717], ["Sb", "2b", 0, 0, 0.5], ["S", "8e", 0.1718, 0.2121, 0.3178]], "relaxed_in": "r²SCAN-L", "starting_structure": "a measured one from the Crystallography Open Database", "before_relaxation": {"space_group": "P-42_1c", "cell": {"a": 7.165, "c": 7.29}, "sites": [["Na", "2a", 0, 0, 0], ["Na", "4d", 0, 0.5, 0.0601], ["Sb", "2b", 0, 0, 0.5], ["S", "8e", 0.1724, 0.2056, 0.3171]]}}, "measured": ["Measured at an unlisted temperature: a = 7.165 Å and c = 7.290 Å (Gamo et al., ACS Applied Energy Materials, 2021; COD 4518779). The relaxed volume is 2.2% smaller. In the measured cell, the relaxed fractional coordinates put every atom within 0.09 Å of its measured place."], "notes_on_the_results": {"notes": ["Relaxed Na₃SbS₄: space group P-42_1c, 16 atoms in the primitive cell, 22.87 Å³ per atom, 2.90 g/cm³", "Neighbours: Na1 has 8 S (4 at 3.02 and 4 at 3.37 Å) [NaS₈ triangular dodecahedron]. Na2 has 6 S (2 at 2.88, 2 at 2.98 and 2 at 3.01 Å). Sb has 4 S at 2.35 Å [SbS₄ tetrahedron]. S has 1 Sb at 2.35 Å and 5 Na at 2.88 to 3.37 Å. The shortest Na–Na distance is 3.58 Å and Na–Sb 3.58 Å.", "Formation energy: −0.908 eV per atom, from bcc Na (space group Im-3m), rhombohedral Sb (space group R-3m) and orthorhombic S₈ (space group Fddd).", "Magnetism: no moments survive from a start with parallel spins.", "Band gap (r²SCAN-L): 2.18 eV, direct, at Γ."]}, "run_times": {"this_calculation": ["VASP, r²SCAN-L single point (16 atoms, 3×3×3 k-mesh, spin-polarised, light settings): 5.4 min on 4 vCPUs (AMD EPYC).", "VASP, r²SCAN-L single point (16 atoms, 54 k-points): 2.2 min on 16 vCPUs (AMD EPYC).", "The learned potential PET-OMat, finite-difference Hessian to precondition DFT's relaxation (16 atoms): 17 s on 4 vCPUs (Intel Xeon).", "VASP, r²SCAN-L relaxation (16 atoms, 3×3×3 k-mesh, 5 steps): 6.2 min on 16 vCPUs (AMD EPYC).", "VASP, r²SCAN-L single point with band energies (16 atoms, 36 k-points, bands at 27 k-points): 3.9 min on 16 vCPUs (AMD EPYC).", "Together these used 3.7 vCPU-hours."]}}